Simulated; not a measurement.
{"formula": "Mg2Ag9Ga", "space_group": "P4/mmm", "property": "relaxed structure and formation energy", "method": {"name": "r²SCAN", "program": "dft", "known_error": "On alloys and other crystals with few anions or none in our tests, it missed measured formation enthalpies by 0.05 eV per atom and volumes by 1.5% on average. Its competing phases and elements may have used any of our builds. Put on one zero, their energies agreed within 0.13 meV per atom in nine of ten, but about one magnetic run in fifty ended in another state."}, "notes": ["A learned potential took the relaxation's first steps, and DFT finished it. No distortion of lower symmetry was looked for, except any that an order of spins or orbitals brings, so the crystal may be unstable against one.", "The hull is built from a list of measured and predicted phases of these elements, in the same method. Most of those were relaxed by a learned potential and then loosely by DFT, which in a few left the potential's cell as it was.", "In our tests the cohesive energies of 22 transition metals missed by 0.4 eV per atom on average, and a compound carries its elements' errors in proportion.", "The states at the Fermi level are averaged over about 0.1 eV.", "A label such as Ag1 counts that element's sites, in the structure's order.", "The formation energy is relative to hcp Mg, fcc Ag and α-Ga.", "Our list of phases has no other structure of this formula, so none was compared."], "values": {"formation_energy_eV_per_atom": -0.077, "energy_above_hull_meV_per_atom": 14, "cohesive_energy_eV_per_atom": 2.75, "band_gap_eV": 0.0, "states_at_fermi_level_per_eV_per_atom": 0.26, "unenhanced_sommerfeld_coefficient_mJ_per_K2_per_mol_of_atoms": 0.6, "density_g_per_cm3": 8.72, "volume_Å3_per_atom": 17.28, "magnetic_order": "none", "dimensions_of_bonding": 3, "is_polar": false, "nearest_neighbours_Å": {"Ag–Ag": 2.87, "Ag–Ga": 2.87, "Mg–Ag": 2.9}, "neighbours": {"Mg": "12 Ag (4 at 2.90, 4 at 2.91 and 4 at 2.92 Å) [cuboctahedron]", "Ag1": "8 Ag at 2.87 Å and 4 Ga at 2.92 Å [cuboctahedron]", "Ag2": "4 Mg at 2.90 Å and 8 Ag (4 at 2.90 and 4 at 2.92 Å) [cuboctahedron]", "Ag3": "8 Ag at 2.90 Å and 4 Mg at 2.92 Å [cuboctahedron]", "Ag4": "8 Ag (2 at 2.87, 2 at 2.90 and 4 at 2.92 Å), 2 Ga at 2.87 Å and 2 Mg at 2.91 Å [cuboctahedron]", "Ga": "12 Ag (8 at 2.87 and 4 at 2.92 Å) [cuboctahedron]"}, "lowest_mixture_of_other_formulas": [{"formula": "MgAg3", "space_group": "Cmcm", "share_of_atoms": 0.652, "formation_energy_eV_per_atom": -0.13, "structure_is_by_analogy": true}, {"formula": "Ag7Ga2", "space_group": "P-62m", "share_of_atoms": 0.335, "formation_energy_eV_per_atom": -0.014, "structure_is_by_analogy": true}, {"formula": "Mg2Ga5", "space_group": "I4/mmm", "share_of_atoms": 0.012, "formation_energy_eV_per_atom": -0.137, "structure_is_from": "the Materials Project"}], "energy_above_that_mixture_meV_per_atom": 14}, "structure": {"cell": {"a": 4.136, "c": 12.123}, "sites": [["Mg", "2g", 0, 0, 0.3326], ["Ag", "1c", 0.5, 0.5, 0], ["Ag", "2e", 0, 0.5, 0.5], ["Ag", "2h", 0.5, 0.5, 0.3319], ["Ag", "4i", 0, 0.5, 0.1639], ["Ga", "1a", 0, 0, 0]], "relaxed_in": "r²SCAN", "before_relaxation": {"source": "a calculated one from the Alexandria database", "space_group": "P4/mmm", "cell": {"a": 4.115, "c": 12.644}, "sites": [["Mg", "2g", 0, 0, 0.331], ["Ag", "1c", 0.5, 0.5, 0], ["Ag", "2e", 0, 0.5, 0.5], ["Ag", "2h", 0.5, 0.5, 0.3307], ["Ag", "4i", 0, 0.5, 0.1644], ["Ga", "1a", 0, 0, 0]]}}, "notes_on_the_results": {"notes": ["The relaxed crystal is itself among the listed phases, one from Alexandria.", "No lower state came from starting with parallel spins."]}, "run_times": {"relaxation_and_ground_state": ["The learned potential PET-MAD, first guess at the structure, which DFT may not use (12 atoms): 15 s on 4 vCPUs (AMD EPYC).", "r²SCAN single point, 5 runs (12 atoms): from 10 s (144 k-points, light settings) to 23 s (432 k-points) on 4 vCPUs (AMD EPYC), summing to 81 s.", "r²SCAN relaxation (12 atoms, 243 k-points, 5 steps): 9 s on 16 vCPUs (AMD EPYC).", "r²SCAN single point with band energies (12 atoms, 256 k-points, bands at 121 k-points): 16 s on 16 vCPUs (AMD EPYC).", "Together these used 13 vCPU-minutes."]}}